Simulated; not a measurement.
{"formula": "CsHg2AlSe4", "space_group": "I222", "property": "relaxed structure and formation energy", "method": {"name": "r²SCAN+rVV10", "program": "dft"}, "notes": ["A learned potential took the relaxation's first steps, and DFT finished it. No distortion of lower symmetry was looked for, except any that an order of spins or orbitals brings, so the crystal may be unstable against one.", "The values with spin–orbit coupling rest on a further run, with no atom moved. All the others leave it out.", "The hull is built from a list of measured and predicted phases of these elements, in the same method. Most of those were relaxed by a learned potential and then loosely by DFT, which in a few left the potential's cell as it was.", "Our list of phases has no other structure of this formula, so none was compared.", "The gap in r²SCAN+rVV10 is typically 20 to 30% too narrow, by our tests."], "values": {"formation_energy_eV_per_atom": -0.792, "energy_above_hull_meV_per_atom": 28, "cohesive_energy_eV_per_atom": 2.89, "band_gap_eV": 1.63, "gap_is_direct": false, "least_direct_gap_eV": 1.67, "density_g_per_cm3": 5.81, "volume_Å3_per_atom": 31.35, "magnetic_order": "none", "formation_energy_with_spin_orbit_eV_per_atom": -0.796, "band_gap_with_spin_orbit_eV": 1.62, "least_direct_gap_with_spin_orbit_eV": 1.62, "dimensions_of_bonding": 3, "is_polar": false, "nearest_neighbours_Å": {"Al–Se": 2.4, "Hg–Se": 2.48, "Cs–Se": 3.63}, "neighbours": {"Cs": "8 Se (4 at 3.63 and 4 at 3.72 Å)", "Hg": "4 Se (2 at 2.48 and 2 at 3.40 Å, the nearest two 171° apart) and 1 Hg at 3.14 Å [HgSe₄, with angles of 83, 101, 125 and 171°; 2 more Se at 3.85 Å]", "Al": "4 Se at 2.40 Å [AlSe₄ tetrahedron, angles 105 to 113°]", "Se": "1 Al at 2.40 Å, 2 Hg at 2.48 and 3.40 Å and 2 Cs at 3.63 and 3.72 Å"}, "shortest_distances_of_other_pairs_Å": {"Hg–Al": 3.68}, "lowest_mixture_of_other_formulas": [{"formula": "HgSe", "space_group": "P3_221", "share_of_atoms": 0.5, "formation_energy_eV_per_atom": -0.254, "structure_is_from": "the Materials Project"}, {"formula": "CsAlSe2", "space_group": "C2/c", "share_of_atoms": 0.5, "formation_energy_eV_per_atom": -1.388, "structure_is_from": "OQMD"}], "energy_above_that_mixture_meV_per_atom": 28}, "structure": {"cell": {"a": 6.664, "b": 8.314, "c": 9.054}, "sites": [["Cs", "2a", 0, 0, 0], ["Hg", "4j", 0, 0.5, 0.1734], ["Al", "2c", 0, 0, 0.5], ["Se", "8k", 0.1998, 0.1752, 0.3483]], "relaxed_in": "r²SCAN+rVV10", "before_relaxation": {"source": "a calculated one from the Alexandria database", "space_group": "I222", "cell": {"a": 6.706, "b": 8.624, "c": 9.515}, "sites": [["Cs", "2a", 0, 0, 0], ["Hg", "4j", 0, 0.5, 0.1689], ["Al", "2c", 0, 0, 0.5], ["Se", "8k", 0.1979, 0.1705, 0.3515]]}}, "notes_on_the_results": {"notes": ["Through its 4 Se, Hg shares corners with 4 Hg (Hg–Se–Hg 138°) and 4 Al. Through its 4 Se, Al shares corners with 8 Hg. That count leaves out Cs.", "The formation energy is relative to bcc Cs, solid Hg, fcc Al and trigonal Se.", "The HgSe in the mixture lies 24 meV per atom below its usual form, which is in space group F-43m (COD 9000047).", "No moments survive from a start with parallel spins.", "The band gap is indirect, from the zone-boundary point k = (0, 0, 1) to Γ. The least direct gap lies at Γ. Here k is in the reciprocal axes of the conventional cell."], "on_the_method": {"known_error": "On compounds with a large volume per atom in our tests, it missed measured formation enthalpies by 0.06 eV per atom and volumes by 1.7% on average. Its competing phases and elements may have used any of our builds. Put on one zero, their energies agreed within 0.13 meV per atom in nine of ten, but about one magnetic run in fifty ended in another state."}}, "run_times": {"relaxation_and_ground_state": ["The learned potential PET-MAD, first guess at the structure, which DFT may not use (8 atoms): 9 s on 4 vCPUs (Intel Xeon).", "r²SCAN+rVV10 single point, 3 runs (8 atoms): from 10 s (3×3×3 k-mesh) to 23 s (144 k-points) on 4 vCPUs (Intel Xeon), summing to 55 s.", "r²SCAN+rVV10 relaxation (8 atoms, 45 k-points, 6 steps): 29 s on 4 vCPUs (Intel Xeon).", "r²SCAN+rVV10 single point with band energies, 2 runs (8 atoms, 45 k-points): 15 s (bands at 8 k-points) and 40 s (bands at 51 k-points) on 4 vCPUs (Intel Xeon).", "r²SCAN+rVV10+SOC single point with band energies (8 atoms, 3×3×3 k-mesh, bands at 8 k-points): 13 s on 16 vCPUs (Intel Xeon).", "Together these used 13 vCPU-minutes."]}}